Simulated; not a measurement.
{"subject": "A step of wet etching: the Si–H bond of SiH(SiH₃)₂–H, attacked in water by OH⁻, with 1 further water molecule", "context": "The cluster is a free molecule that stands for one site of silicon, with no lattice to hold it. The etchant is met in TMAH, KOH and ammonia baths. Clusters and etchants are crossed systematically, so this needn't be a workable etch, and one step's rate isn't a film's etch rate.", "cluster_smiles": "[SiH3][SiH:1]([SiH3])[H:2]", "etchant_smiles": "[OH-:3]", "numbered_atoms": "1 is the centre, 2 leaves it, and 3 or an atom like it attacks. Protons on N, O, S and halogens are free to move, so the names are of the starting forms.", "total_charge": -1, "method": {"search": "A learned potential (OrbMol-v2), with a correction for the solvent that we fitted to DFT, searched at random for the complexes, intermediates and saddles, with protons passing directly or by way of the other molecules. It kept only paths on which the named etchant breaks the named bond, though a water may bind the centre too, and which leave the cluster's other bonds whole. So an attack by another of the molecules, on another bond or on a capping group may be faster. Most of that search ran on a quicker network that we taught to copy the potential, which then refined the lowest. All structures are closed shells, so no path by way of radicals, or of the solid's own electrons and holes, was searched.", "structures_and_vibrations": "B3LYP-D4 in PySCF, in a C-PCM continuum of water with SMD's radii (but at least 2 Å for metals), then converged the lowest candidates, followed each saddle downhill to both its ends by relaxations in short steps, and gave the vibrations, by differences of its forces. Its basis is def2-SVP on H to F, and def2-TZVP on heavier atoms without the main groups' f functions, with diffuse functions on N, chalcogens and halogens. Every structure, vibration and energy here is from DFT or beyond. ", "energies": "Final energies are single points by PySCF, in the def2-TZVPD basis with density fitting, in SMD's continuum of water at 25 °C, with SMD18's radii for Br and I and at least 2 Å for each metal. Elements past Kr have def2's scalar-relativistic core potentials, and there is no other relativity, no spin–orbit coupling and no counterpoise correction. The second continuum is C-PCM, with 1.2 times the van der Waals radii (1.32 Å for H, and at least 2.4 Å for metals) and no surface tensions. The values in a vacuum are on the same structures. There most ions with two or more negative charges don't bind their last electrons, which only the basis holds in. CCSD(T) is a composite estimate of its basis limit in a vacuum, with ωB97M-V's solvation energy added: Hartree–Fock in quadruple zeta, MP2's correlation extrapolated from triple and quadruple zeta (both by PySCF), and Psi4's DLPNO-CCSD(T) less its local MP2 in triple zeta, with its normal cut-offs, but for a tight one on pairs and looser ones on triples. The bases are jun-cc-pV(n+d)Z for H, B to F and Al to Cl, cc-pwCVnZ for the d block, and aug-cc-pwCVnZ less its highest diffuse shell for the heavier p block, with core potentials from Cu on. The d block's outer cores and the heavier p block's d shells are correlated, and other cores are frozen. On 14 small reactions of ours, the local approximation was 0.014 eV (0.6% of their mean size) from canonical CCSD(T) on average, and at most 0.04 eV (3%), and bound every complex a little too weakly.", "charges_and_bond_orders": "Charges, Wiberg's bond orders (both in intrinsic atomic orbitals) and frontier levels are ωB97M-V's in SMD. Atoms are numbered by their lines in that point's own structure, and angles are in degrees.", "free_energies": "A free energy adds to each method's energy the zero-point and thermal terms of a rigid rotor and harmonic oscillator, with Grimme's free-rotor entropy for soft modes, at 1 mol/L. Each state is the lowest arrangement that was found for it, with no symmetry number or entropy of conformers, so values are for one bond. Changes of conformer and of hydrogen bonds, the moves of protons away from an intermediate's centre or within the reactants' and products' complexes, and a metal's uptake of water are all taken to be fast.", "barriers_and_rates": "The barrier is the largest rise in free energy along the path, from the separate reactants, their complex, or any intermediate that is reached before that rise's top. B3LYP-D4, with estimated thermal terms, judges which minima off the path are so reached. But where such a minimum seemed deep enough to raise the barrier, and its way in lay within about 30 kJ/mol of that top, ωB97M-V at 25 °C settles it for all methods. Every method's barrier is along the path that is lowest by ωB97M-V, which needn't be its own lowest. Rates are Eyring's, with no tunnelling or recrossing. The continuum is that of pure water at 25 °C at every temperature, which is a rough stand-in for a hot or concentrated bath, and its own entropy is counted in the energy. Bringing molecules together costs a gas's entropy here, so a barrier from the separate reactants probably grows too fast with temperature, by roughly 15 kJ/mol in 100 K, and these rates give no reliable activation energy."}, "known_errors": "These calculations missed their check against measurements, in every method. On 31 measured rates of molecules in water, ωB97M-V's barriers are 13 kJ/mol (17%) off on average, which is over a hundredfold in rate. It orders 49 of 53 clearly different pairs of molecules' rates rightly, but its differences are about as far off as the measured ones are large. Against 19 etch rates of Si, Ge and their compounds, each taken as one site's barrier, it's 27 kJ/mol (30%) off, and orders only 16 of 21 clear pairs rightly, so it doesn't predict selectivities. Its 22 activation energies are 30 kJ/mol (51%) too low on average. No molecule tested an oxidation, fluoride's attack on Si, or any bond of Si or Ge but Si–O, and nothing tested HfO₂, ZrO₂, a low-k film or any III–V compound but AlN. For Si–Si and Si–H bonds, ωB97M-V's barriers are 4 kJ/mol (5%) off on average against five etch rates of silicon, in baths with no oxidant. The continuum alone hydrates a small ion too weakly, so with few waters the separate reactants lie too high, by tens of kJ/mol where there are none, and the levels above them are too low. The barrier can still be much higher, with so little water to carry a proton or hydrate the group that leaves. Water's own path also runs in such a bath, so a barrier above water's doesn't mean that this etchant slows the step. In our own tests, three new searches in place of the one, with an earlier and less thorough way of following them up, moved 102 barriers by 4 kJ/mol (6%) on average, 13 of them by over 10, and by at most 26. Converging and vibrating the structures again in a triple-zeta basis on every atom moved 21 smaller cases' barriers by 1.2 kJ/mol (1.4%) on average, and by at most 4. The forces leave out the grid's response. Adding it, on a finer grid, moved 34 structures' free energies by 0.3 kJ/mol on average (0.4% of a typical barrier), and by at most 3.", "separate_reactants": {"about": "The zero of every level is the cluster alone at 1 mol/L, and the etchant together with its waters at 1 mol/L, each in the continuum.", "cluster": {"centre": "Si2", "centre's_charge": 0.2, "centre's_neighbours": [{"atoms": "Si2–H7", "group": "H, which leaves", "length_ang": 1.489, "bond_order": 0.96, "charge": -0.11}, {"atoms": "Si2–Si1", "group": "SiH₃", "length_ang": 2.347, "bond_order": 1.01, "charge": 0.4, "angle_from_the_leaving_atom": 110}, {"atoms": "Si2–Si3", "group": "SiH₃", "length_ang": 2.348, "bond_order": 1.01, "charge": 0.4, "angle_from_the_leaving_atom": 110}, {"atoms": "Si2–H8", "group": "H", "length_ang": 1.489, "bond_order": 0.96, "charge": -0.11, "angle_from_the_leaving_atom": 108}], "highest_filled_eV": -9.796, "lowest_empty_eV": 1.121}, "etchant_with_its_waters": {"molecules": "OH⁻ + H₂O", "highest_filled_eV": -9.357}}, "mechanism": "associative: the centre takes a new group, and the bond breaks afterwards", "lowest_path_found": [{"point": "the reactants' complex", "molecules": "Si₃H₈ + OH⁻ + H₂O", "free_energy_at_25_C_kJ_per_mol": {"ωB97M-V": 25.6, "PBE0-D3(BJ)": 26.7, "r²SCAN-D4": 24.5, "LC-ωPBE-D3(BJ)": 26.9, "CCSD(T)": 26.9, "ωB97M-V in C-PCM": 30.7}, "energy_without_thermal_terms_by_ωB97M-V_kJ_per_mol": -12.1, "centre": "Si2", "centre's_charge": 0.2, "centre's_neighbours": [{"atoms": "Si2–H4", "group": "H, which leaves", "length_ang": 1.486, "bond_order": 0.96, "charge": -0.11}, {"atoms": "Si2–Si1", "group": "SiH₃", "length_ang": 2.347, "bond_order": 1.01, "charge": 0.39, "angle_from_the_leaving_atom": 111}, {"atoms": "Si2–Si3", "group": "SiH₃", "length_ang": 2.347, "bond_order": 1.01, "charge": 0.4, "angle_from_the_leaving_atom": 110}, {"atoms": "Si2–H10", "group": "H", "length_ang": 1.49, "bond_order": 0.96, "charge": -0.11, "angle_from_the_leaving_atom": 108}]}, {"point": "saddle 1", "what": "Between the two ends of its descents, Si2–O6 forms.", "unstable_mode_per_cm": "36i", "that_mode_mostly_changes": ["Si2–O6"], "free_energy_at_25_C_kJ_per_mol": {"ωB97M-V": 34.3, "PBE0-D3(BJ)": 39.2, "r²SCAN-D4": 34.1, "LC-ωPBE-D3(BJ)": 40.9, "CCSD(T)": 40.2, "ωB97M-V in C-PCM": 21.1}, "energy_without_thermal_terms_by_ωB97M-V_kJ_per_mol": -16.1, "centre": "Si2", "centre's_charge": 0.26, "centre's_neighbours": [{"atoms": "Si2–H4", "group": "H, which leaves", "length_ang": 1.517, "bond_order": 0.88, "charge": -0.2}, {"atoms": "Si2–Si1", "group": "SiH₃", "length_ang": 2.333, "bond_order": 1.0, "charge": 0.39, "angle_from_the_leaving_atom": 105}, {"atoms": "Si2–Si3", "group": "SiH₃", "length_ang": 2.331, "bond_order": 1.0, "charge": 0.4, "angle_from_the_leaving_atom": 106}, {"atoms": "Si2–O6", "group": "OH", "length_ang": 2.519, "bond_order": 0.1, "charge": -1.01, "hydrogen_bonds_accepted": 1, "angle_from_the_leaving_atom": 178}, {"atoms": "Si2–H10", "group": "H", "length_ang": 1.485, "bond_order": 0.95, "charge": -0.13, "angle_from_the_leaving_atom": 102}]}, {"point": "intermediate 1", "what": "an adduct", "molecules": "Si₃H₉O⁻ + H₂O", "free_energy_at_25_C_kJ_per_mol": {"ωB97M-V": 5.3, "PBE0-D3(BJ)": 7.8, "r²SCAN-D4": 6.2, "LC-ωPBE-D3(BJ)": 17.9, "CCSD(T)": 11.5, "ωB97M-V in C-PCM": -14.9}, "energy_without_thermal_terms_by_ωB97M-V_kJ_per_mol": -42.2, "centre": "Si2", "centre's_charge": 0.57, "centre's_neighbours": [{"atoms": "Si2–H4", "group": "H, which leaves", "length_ang": 1.496, "bond_order": 0.88, "charge": -0.19}, {"atoms": "Si2–Si1", "group": "SiH₃", "length_ang": 2.345, "bond_order": 0.95, "charge": 0.29, "angle_from_the_leaving_atom": 119}, {"atoms": "Si2–Si3", "group": "SiH₃", "length_ang": 2.563, "bond_order": 0.71, "charge": 0.11, "angle_from_the_leaving_atom": 87}, {"atoms": "Si2–O5", "group": "OH", "length_ang": 1.822, "bond_order": 0.43, "charge": -0.94, "hydrogen_bonds_accepted": 1, "angle_from_the_leaving_atom": 89}, {"atoms": "Si2–H10", "group": "H", "length_ang": 1.499, "bond_order": 0.88, "charge": -0.19, "angle_from_the_leaving_atom": 122}]}, {"point": "saddle 2", "what": "Between the two ends of its descents, Si2–H4 breaks and H14 moves from O5 to H4.", "unstable_mode_per_cm": "197i", "that_mode_mostly_changes": ["Si2–H4", "H4–H14"], "free_energy_at_25_C_kJ_per_mol": {"ωB97M-V": 41.1, "PBE0-D3(BJ)": 41.3, "r²SCAN-D4": 38.9, "LC-ωPBE-D3(BJ)": 48.4, "CCSD(T)": 50.6, "ωB97M-V in C-PCM": 23.6}, "energy_without_thermal_terms_by_ωB97M-V_kJ_per_mol": -0.3, "centre": "Si2", "centre's_charge": 0.66, "centre's_neighbours": [{"atoms": "Si2–H4", "group": "H, which leaves", "length_ang": 2.553, "bond_order": 0.11, "charge": -0.56}, {"atoms": "Si2–Si1", "group": "SiH₃", "length_ang": 2.35, "bond_order": 0.96, "charge": 0.34, "angle_from_the_leaving_atom": 78}, {"atoms": "Si2–Si3", "group": "SiH₃", "length_ang": 2.349, "bond_order": 0.96, "charge": 0.33, "angle_from_the_leaving_atom": 76}, {"atoms": "Si2–O5", "group": "OH", "length_ang": 1.681, "bond_order": 0.72, "charge": -0.94, "hydrogen_bonds_accepted": 0, "angle_from_the_leaving_atom": 68}, {"atoms": "Si2–H10", "group": "H", "length_ang": 1.496, "bond_order": 0.88, "charge": -0.17, "angle_from_the_leaving_atom": 169}], "other_changing_bonds": [{"atoms": "H4–H14", "length_ang": 1.667, "bond_order": 0.09}]}, {"point": "the products' complex", "molecules": "Si₃H₇O⁻ + H₂ + H₂O", "free_energy_at_25_C_kJ_per_mol": {"ωB97M-V": -62.3, "PBE0-D3(BJ)": -55.6, "r²SCAN-D4": -69.0, "LC-ωPBE-D3(BJ)": -54.8, "CCSD(T)": -63.6, "ωB97M-V in C-PCM": -76.8}, "energy_without_thermal_terms_by_ωB97M-V_kJ_per_mol": -86.3, "centre": "Si2", "centre's_charge": 0.75, "centre's_neighbours": [{"atoms": "Si2–H4", "group": "H₂, which leaves", "length_ang": 3.484, "bond_order": 0, "charge": -0.0}, {"atoms": "Si2–Si1", "group": "SiH₃", "length_ang": 2.367, "bond_order": 0.91, "charge": 0.28}, {"atoms": "Si2–Si3", "group": "SiH₃", "length_ang": 2.366, "bond_order": 0.92, "charge": 0.29}, {"atoms": "Si2–O6", "group": "O", "length_ang": 1.604, "bond_order": 0.97, "charge": -1.15, "hydrogen_bonds_accepted": 1}, {"atoms": "Si2–H10", "group": "H", "length_ang": 1.508, "bond_order": 0.85, "charge": -0.21}]}], "barrier": {"at_25_C_kJ_per_mol": {"ωB97M-V": 41.1, "PBE0-D3(BJ)": 41.3, "r²SCAN-D4": 38.9, "LC-ωPBE-D3(BJ)": 48.4, "CCSD(T)": 50.6, "ωB97M-V in C-PCM": 38.5}, "range_over_the_methods_kJ_per_mol": 12.1, "that_range_as_percent_of_ωB97M-V's_barrier": 29, "by_ωB97M-V_it_runs": "from the separate reactants to saddle 2", "its_parts_by_ωB97M-V_kJ_per_mol": {"energy_in_a_vacuum": -113.9, "the_continuum": 113.7, "zero_point_energy": 1.4, "thermal_enthalpy": -0.4, "minus_T_times_entropy": 40.3}, "the_same_rise_by_the_structures'_B3LYP-D4_kJ_per_mol": 61.5}, "rates": [{"celsius": 25, "barrier_by_ωB97M-V_kJ_per_mol": 41.1, "log10_of_the_rate_per_second_with_1_mol_per_L_of_etchant": {"ωB97M-V": 5.6, "PBE0-D3(BJ)": 5.6, "r²SCAN-D4": 6.0, "LC-ωPBE-D3(BJ)": 4.3, "CCSD(T)": 3.9, "ωB97M-V in C-PCM": 6.0}, "log10_of_the_dilute_rate_constant_from_the_separate_reactants_by_ωB97M-V_L_per_mol_s": 5.6}, {"celsius": 80, "barrier_by_ωB97M-V_kJ_per_mol": 48.9, "log10_of_the_rate_per_second_with_1_mol_per_L_of_etchant": {"ωB97M-V": 5.6, "PBE0-D3(BJ)": 5.6, "r²SCAN-D4": 6.0, "LC-ωPBE-D3(BJ)": 4.6, "CCSD(T)": 4.2, "ωB97M-V in C-PCM": 7.1}}], "net_reaction": {"about": "That bond's reaction with the neutral reagent, between separate molecules in the continuum with no explicit water, each at 1 mol/L but for water, which is pure. Against eight measured equilibria, ωB97M-V's net reactions are 28 kJ/mol (109%) too favourable for the four in which HF replaces a borate's OH, and 6 (47%) off on average for the rest.", "smiles": "O + [SiH3][SiH2][SiH3] >> O[SiH]([SiH3])[SiH3] + [H][H]", "free_energy_at_25_C_kJ_per_mol": {"ωB97M-V": -41.3, "PBE0-D3(BJ)": -34.7, "r²SCAN-D4": -45.9, "LC-ωPBE-D3(BJ)": -37.4, "CCSD(T)": -39.3, "ωB97M-V in C-PCM": -48.6}, "energy_without_thermal_terms_by_ωB97M-V_kJ_per_mol": -28.4}, "starts_in_the_search": 9961, "series": ["Si–H, with H or SiH₃ on the centre, in which what changes is the number of SiH₃ groups on the centre", "MH–H with two M′H₃ groups, in which what changes is the elements M and M′", "SiH(SiH₃)₂–H with each etchant"], "structures_ang": {"the separate cluster": ["Si 0.111 -1.782 0.814", "Si -0.860 0.305 0.353", "Si 0.521 1.559 -1.073", "H 0.327 -2.533 -0.451", "H 1.427 -1.596 1.481", "H -0.759 -2.597 1.703", "H -2.189 0.105 -0.289", "H -1.071 1.049 1.626", "H -0.070 2.893 -1.359", "H 0.709 0.839 -2.360", "H 1.854 1.757 -0.445"], "the reactants' complex": ["Si -1.917 0.390 0.204", "Si -0.452 -0.817 -1.175", "Si 1.019 0.653 -2.263", "H 0.312 -1.818 -0.386", "O 0.369 -1.452 2.815", "O 1.896 0.259 1.723", "H -1.155 1.261 1.137", "H -2.780 1.259 -0.641", "H -2.795 -0.510 0.997", "H -1.245 -1.551 -2.201", "H 2.029 -0.087 -3.067", "H 1.734 1.503 -1.277", "H 0.254 1.542 -3.178", "H 0.155 -1.182 3.719", "H 1.327 0.973 1.404", "H 1.249 -0.422 2.187"], "saddle 1": ["Si 0.022 1.062 -1.697", "Si -1.297 0.183 0.015", "Si -0.693 0.937 2.136", "H -2.688 0.734 -0.235", "O 1.346 -2.602 -1.318", "O 0.971 -0.817 0.463", "H 1.199 1.791 -1.150", "H 0.523 0.009 -2.620", "H -0.718 2.045 -2.548", "H -1.532 -1.281 -0.074", "H -0.552 -0.179 3.111", "H -1.704 1.871 2.726", "H 0.588 1.692 2.102", "H 1.615 -3.391 -0.828", "H 1.702 -0.184 0.511", "H 1.217 -1.867 -0.594"], "intermediate 1": ["Si 0.374 -0.108 -1.625", "Si -0.649 -0.014 0.483", "Si -0.642 2.537 0.226", "H 0.194 0.196 1.701", "O -0.667 -1.798 0.850", "O 1.828 -2.818 0.811", "H 0.617 -1.462 -2.216", "H 1.709 0.560 -1.575", "H -0.428 0.644 -2.636", "H -2.143 0.105 0.530", "H -1.203 3.216 1.456", "H 0.669 3.270 0.054", "H -1.484 3.149 -0.869", "H -1.238 -2.310 0.255", "H 0.900 -2.457 0.843", "H 2.164 -2.710 1.713"], "saddle 2": ["Si -0.239 0.710 -1.745", "Si 0.775 1.040 0.348", "Si -0.879 1.170 2.011", "H -0.097 -1.352 0.534", "O 1.996 -0.061 0.698", "O 0.159 -3.215 -1.069", "H -1.653 0.272 -1.602", "H 0.487 -0.322 -2.536", "H -0.251 1.956 -2.571", "H 1.538 2.327 0.315", "H -0.495 0.381 3.213", "H -2.189 0.666 1.519", "H -1.105 2.573 2.478", "H 1.500 -0.919 0.732", "H 0.061 -2.443 -0.417", "H 0.391 -2.785 -1.906"], "the products' complex": ["Si 1.839 -0.550 0.118", "Si 0.152 1.090 0.382", "Si -0.466 1.710 -1.816", "H -1.894 -1.570 -0.555", "O -0.921 -1.746 2.406", "O -1.076 0.608 1.295", "H 1.325 -1.785 -0.543", "H 2.441 -0.979 1.415", "H 2.960 -0.046 -0.730", "H 0.883 2.296 0.914", "H -1.021 0.563 -2.591", "H 0.701 2.228 -2.592", "H -1.507 2.780 -1.840", "H -0.340 -1.638 3.172", "H -0.970 -0.824 1.985", "H -2.105 -2.135 -1.020"]}, "run_times": ["search by a learned potential (OrbMol-v2) plus a model of solvation, 3 runs (11 to 16 atoms): 17 to 920 s each on 16 vCPUs (AMD EPYC).", "convergence of saddles, with the descents to their ends, by B3LYP-D4 in C-PCM water, in PySCF, 2 runs (16 atoms): 213 to 438 s each on 4 vCPUs (AMD EPYC).", "relaxation of the lowest candidates by B3LYP-D4 in C-PCM water, in PySCF, 8 runs (2 to 16 atoms): 12 to 257 s each on 4 vCPUs (AMD EPYC).", "vibrations by B3LYP-D4 in C-PCM water, in PySCF, 5 runs (16 atoms): 119 to 163 s each on 16 vCPUs (AMD EPYC, Intel Xeon).", "vibrations by B3LYP-D4 in C-PCM water, in PySCF, 5 runs (2 to 12 atoms): 4 to 205 s each on 4 vCPUs (AMD EPYC).", "search by a learned potential (OrbMol-v2) plus a model of solvation, 3 runs (2 to 5 atoms): 10 to 234 s each on 4 vCPUs (AMD EPYC).", "def2-TZVPD single points in PySCF, in four functionals in SMD water, and in ωB97M-V also in C-PCM and a vacuum, 10 runs (2 to 16 atoms): 5 to 295 s each on 4 vCPUs (AMD EPYC, Intel Xeon)."]}